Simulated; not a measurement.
{"formula": "Fe2NbIn", "space_group": "P4/mmm", "property": "electric field gradients and quadrupole couplings", "method": {"name": "r²SCAN", "program": "dft", "known_error": "In our tests on 74 crystals, none a known magnet or with a U, 83 quadrupole couplings lay typically 10% from the measured ones, but small ones can be far off, and in four salts with nearly degenerate d orbitals Fe's Mössbauer splittings were mostly 1.6 to 3 times too large."}, "notes": ["The gradients are for atoms at rest. Vzz is the tensor's principal value of largest size. A coupling is the size of eQVzz/h, for the isotope's tabulated quadrupole moment Q (Stone, IAEA, INDC(NDS)-0833, 2021).", "Spin–orbit coupling is left out, which can move the gradients at and beside In. In our tests it moved some heavy elements' by next to nothing, and Bi's in Bi₂Se₃ by over half.", "The gradients are those of the magnetic state, whose order, uneven filling of the orbitals or slight distortion can give a site a gradient or an asymmetry that the structure's symmetry forbids. Where it makes a site's atoms differ, the largest is given. An NQR line leaves out the hyperfine field of that order, which would split it.", "The remaining notes are on the crystal's structure and ground state.", "r²SCAN puts the magnetic metals Cr, Fe and Co too low in energy beside many of their compounds, so one that has been made can seem unstable, most of all where that element is among its competing phases.", "r²SCAN can give a metal moments that are too large, or that the real one lacks, and can choose the wrong order."], "caution": "Some of these results are doubtful; see the notes after them.", "structure": {"cell": {"a": 4.336, "c": 3.267}, "sites": [["Nb", "1a", 0, 0, 0], ["Fe", "2e", 0, 0.5, 0.5], ["In", "1c", 0.5, 0.5, 0]], "relaxed_in": "r²SCAN", "starting_structure": "a guess, made by putting other elements into a known structure and scaling its cell"}, "values": {"sites": {"Nb": {"Vzz_1e21_V_per_m2": -1.1, "asymmetry": 0.0, "isotope": "93Nb", "quadrupole_coupling_size_MHz": 8.53, "highest_NQR_line_MHz": 1.42}, "Fe": {"Vzz_1e21_V_per_m2": 0.56, "asymmetry": 0.17}, "In": {"Vzz_1e21_V_per_m2": 11.7, "asymmetry": 0.0, "Vzz_axis": "along c", "isotope": "115In", "quadrupole_coupling_size_MHz": 219, "highest_NQR_line_MHz": 36.5}}}, "ground_state": {"method": "r²SCAN", "program": "dft", "energy_above_hull_meV_per_atom": 148, "magnetic_order": "antiferromagnetic"}, "notes_on_the_results": {"notes": ["By Löwdin's projections, In's p orbital along the axis of Vzz holds 0.77 electrons, and the two across it 1.00 each on average. These counts move charge from anions to cations, so they compare only between sites with like neighbours, and to about 0.03 electron. In our tests such counts followed large changes of a gradient, but not always those of about 10%.", "At Nb and Fe, a coarser mesh of k-points may change the gradient by up to a quarter, or by 0.04 × 10²¹ V/m² where it is small."]}, "run_times": {"this_property": ["r²SCAN single point with electric field gradients, 2 runs (8 atoms, spin-polarised): 20 s (1,536 k-points) and 31 s (3,136 k-points) on 16 vCPUs (AMD EPYC).", "r²SCAN single point (8 atoms, 720 k-points, spin-polarised): 35 s on 4 vCPUs (AMD EPYC).", "Together these used 16 vCPU-minutes."]}}